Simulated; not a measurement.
{"formula": "Cs2Ce2CrSe6", "space_group": "C2/m", "property": "plasma frequency and Fermi velocity", "method": {"name": "r²SCAN+rVV10", "program": "The DFT code and BoltzTraP2 26.3.1", "known_error": "In our tests on 28 metals, its plasma frequencies missed the measured ones by 13% in the median and were mostly too high, most of all in the magnets Fe and FeSn, at 1.7 and 2.6 times the measured."}, "notes": ["BoltzTraP2 interpolated the bands from 462 irreducible k-points. The sums over the Fermi surface are at 300 K, without spin–orbit coupling. The plasma frequency is Drude's, unscreened. All electrons are taken to have one mean free path λ, which isn't calculated. Correlations that make electrons heavier are left out.", "These are the figures of the magnetic order that is given, and can change much with that order.", "Where Ce's 4f states lie at the Fermi level, their correlation can make the real velocity and plasma frequency far lower.", "The remaining notes are on the crystal's structure and ground state.", "r²SCAN leaves the 4f electron of trivalent Ce at the Fermi level, which can make an insulator a metal. A partly filled 4f shell has several states in r²SCAN, and a calculation can end in one that is up to 0.1 eV per atom above the lowest.", "Without a U, r²SCAN+rVV10 can turn an insulating sulfide or selenide with moments into a metal, as r²SCAN did GaV₄S₈ in our tests, though most such metals had no gap in HSE06 either.", "r²SCAN+rVV10 can give a metal moments that are too large, or that the real one lacks, and can choose the wrong order."], "caution": "Some of these results are doubtful; see the notes after them.", "values": {"plasma_frequency_eV": 0.13, "rms_fermi_velocity_1e5_m_per_s": 0.13, "resistivity_times_mean_free_path_1e-16_ohm_m2": 364, "lowest_plasma_frequency_eV": 0.01, "highest_plasma_frequency_eV": 0.17, "resistivity_times_mean_free_path_along_best_axis_1e-16_ohm_m2": 229, "resistivity_times_mean_free_path_along_worst_axis_1e-16_ohm_m2": null, "spin_polarisation_of_current_percent": 100}, "structure": {"cell": {"a": 7.13, "b": 12.173, "c": 8.812, "beta": 106.58}, "sites": [["Cs", "4g", 0, 0.1738, 0], ["Ce", "4h", 0, 0.3327, 0.5], ["Cr", "2c", 0, 0, 0.5], ["Se", "4i", 0.2386, 0, 0.3225], ["Se", "8j", 0.2171, 0.1509, 0.6803]], "relaxed_in": "r²SCAN+rVV10", "starting_structure": "a calculated one from the Alexandria database"}, "ground_state": {"method": "r²SCAN+rVV10", "program": "dft", "energy_above_hull_meV_per_atom": 82, "magnetic_order": "ferromagnetic", "kind_of_order_is_decided_in_this_method": false}, "notes_on_the_results": {"notes": ["The plasma frequency is 0.17 eV along b, 0.15 along a and 0.01 normal to the ab plane, with a root mean square of 0.13.", "The resistivity times λ is 229 × 10⁻¹⁶ Ω m² along b, 261 along a and 23000 normal to the ab plane, with a harmonic mean of 364. A product of over 999 isn't given as a value, since it is only rough, and the k-mesh's noise can make it far too low.", "The mean plasma frequency is 0.13 eV for the majority spin and 0.00 eV for the minority spin, which add in squares. In these sums the two spins have 1.43 and 0.00 states per eV and atom. With one relaxation time, the current's spin polarisation is 100%, in favour of the majority spin.", "A plasma frequency under 0.2 eV may be mostly the k-mesh's noise.", "The remaining notes are on the crystal's structure and ground state.", "The magnetic order is undecided, since the lowest states are too close to rank with confidence.", "The ground state's Fermi level lies less than 0.1 eV above a gap of about 0.8 eV, with 1 electron between them for every 11 atoms, and less than 0.1 eV below a gap of about 0.6 eV, with 1 hole between them for every 11 atoms."]}, "run_times": {"this_property": ["r²SCAN+rVV10 single point with band energies, 5 runs (11 atoms, 294 k-points, spin-polarised): from 1.9 min (bands at 462 k-points) to 4.8 min (bands at 320 k-points) on 16 vCPUs, summing to 17 min.", "BoltzTraP2, band interpolation and Boltzmann transport, 3 runs (11 atoms, 2 bands): from 2 s (62 irreducible k-points) to 3 s (172 irreducible k-points) on 4 vCPUs (AMD EPYC), summing to 7 s.", "Together these used 4.5 vCPU-hours."]}}